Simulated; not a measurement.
{"formula": "V8Ga3", "space_group": "C2/m", "property": "relaxed structure and formation energy", "method": {"name": "r²SCAN", "program": "dft", "known_error": "On magnetic metals in our tests, it missed measured formation enthalpies by 0.08 eV per atom and volumes by 2% on average. Its competing phases and elements may have used one too. Put on one zero, their energies agreed within 0.13 meV per atom in nine of ten, but about one magnetic run in fifty ended in another state."}, "notes": ["A learned potential took the relaxation's first steps, and DFT finished it. No distortion of lower symmetry was looked for, except any that an order of spins or orbitals brings, so the crystal may be unstable against one.", "The hull is built from a list of measured and predicted phases of these elements, in the same method. Most of those were relaxed by a learned potential and then loosely by DFT, which in a few left the potential's cell as it was.", "In our tests the cohesive energies of 22 transition metals missed by 0.4 eV per atom on average, and a compound carries its elements' errors in proportion.", "The states at the Fermi level are averaged over about 0.1 eV.", "A label such as V1 counts that element's sites, in the structure's order.", "The formation energy is relative to bcc V and α-Ga.", "Our list of phases has no other structure of this formula, so none was compared.", "r²SCAN can give a metal moments that are too large, or that the real one lacks, and can choose the wrong order."], "values": {"formation_energy_eV_per_atom": -0.215, "energy_above_hull_meV_per_atom": 65, "cohesive_energy_eV_per_atom": 4.39, "band_gap_eV": 0.0, "states_at_fermi_level_per_eV_per_atom": 0.7, "unenhanced_sommerfeld_coefficient_mJ_per_K2_per_mol_of_atoms": 1.65, "density_g_per_cm3": 6.78, "volume_Å3_per_atom": 13.73, "magnetic_order": "antiferromagnetic", "kind_of_order_is_decided_in_this_method": true, "net_moment_μB_per_formula_unit": 0.0, "dimensions_of_bonding": 3, "is_polar": false, "nearest_neighbours_Å": {"V–V": 2.5, "V–Ga": 2.63}, "neighbours": {"V1": "10 V (6 at 2.50 to 2.65 and 4 at 2.98 to 3.22 Å) and 4 Ga (2 at 2.66, 1 at 2.82 and 1 at 2.85 Å)", "V2": "10 V at 2.50 to 3.22 Å and 4 Ga (2 at 2.66 and 2 at 2.83 Å)", "V3": "9 V at 2.61 to 3.22 Å and 5 Ga (2 at 2.66, 2 at 2.70 and 1 at 2.77 Å)", "V4": "10 V (4 at 2.50 and 6 at 2.96 to 3.22 Å) and 4 Ga (2 at 2.63 and 2 at 2.64 Å)", "Ga1": "12 V at 2.63 to 2.85 Å", "Ga2": "11 V at 2.64 to 2.83 Å and 3 Ga (1 at 3.16 and 2 at 3.22 Å)"}, "lowest_mixture_of_other_formulas": [{"formula": "V3Ga", "space_group": "Fm-3m", "share_of_atoms": 0.909, "formation_energy_eV_per_atom": -0.278, "structure_is_from": "our own calculations"}, {"formula": "VGa", "space_group": "P4/mmm", "share_of_atoms": 0.091, "formation_energy_eV_per_atom": -0.301, "structure_is_by_analogy": true}], "energy_above_that_mixture_meV_per_atom": 65}, "structure": {"cell": {"a": 9.059, "b": 3.218, "c": 10.696, "beta": 104.45}, "sites": [["V", "4i", 0.1598, 0, 0.2655], ["V", "4i", 0.265, 0, 0.9055], ["V", "4i", 0.3639, 0, 0.5484], ["V", "4i", 0.4473, 0, 0.1787], ["Ga", "2a", 0, 0, 0], ["Ga", "4i", 0.1051, 0, 0.6419]], "relaxed_in": "r²SCAN", "before_relaxation": {"source": "a calculated one from the Alexandria database", "space_group": "C2/m", "cell": {"a": 9.094, "b": 3.219, "c": 10.687, "beta": 104.2}, "sites": [["V", "4i", 0.1609, 0, 0.2677], ["V", "4i", 0.2654, 0, 0.9043], ["V", "4i", 0.3621, 0, 0.5486], ["V", "4i", 0.4467, 0, 0.1787], ["Ga", "2a", 0, 0, 0], ["Ga", "4i", 0.1041, 0, 0.6412]]}}, "notes_on_the_results": {"notes": ["The relaxed crystal is itself among the listed phases, one from Alexandria."]}, "run_times": {"relaxation_and_ground_state": ["The learned potential PET-OMat, first guess at the structure, which DFT may not use (11 atoms): 11 s on 4 vCPUs (AMD EPYC).", "r²SCAN single point, 2 runs (11 atoms, 80 k-points, spin-polarised): 26 to 35 s each on 4 vCPUs (AMD EPYC).", "r²SCAN single point, 35 runs: from 7 s (11 atoms, 400 k-points, light settings) to 91 s (22 atoms, 200 k-points, spin-polarised, light settings) on 16 vCPUs (AMD EPYC), summing to 18 min.", "r²SCAN relaxation, 4 runs (11 atoms, 288 k-points): from 17 s (6 steps) to 62 s (spin-polarised, 7 steps) on 16 vCPUs (AMD EPYC), summing to 3.1 min.", "r²SCAN single point, 18 runs (11 atoms, 400 k-points, spin-polarised, light settings): 75 s to 6.7 min each on 16 vCPUs (AMD EPYC), summing to 51 min.", "r²SCAN single point with band energies (11 atoms, 640 k-points, bands at 451 k-points, spin-polarised): 99 s on 16 vCPUs (AMD EPYC).", "Together these used 20 vCPU-hours."]}}